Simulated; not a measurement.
{"series": "Ions by the loss of F from NiFₙ, in the gas", "what_changes": "the number of F ligands, n", "about": "These values are gathered from the members' own records, and the series may have further members that aren't given here. A pair of members is compared in the methods that have both. The methods disagree on it if two put it in opposite orders, each by more than any stated margin, and it's otherwise too close to tell if one is within that margin. Signs are counted likewise. A percentage is null where the mean size is within the margin. Agreement between methods doesn't show that they're right.", "quantities": [{"quantity": "the threshold at 0 K of dissociative attachment, with the electron on what is lost, in eV", "methods_and_checks": ["A threshold is the least energy that an electron has to bring for the parts at rest, with no barrier or resonance calculated, and a negative one means that the step gives out energy. Single points in PySCF, in a triple-zeta basis with diffuse functions (quadruple zeta for CCSD(T)), on ωB97X-D3(BJ) structures, with a shared spin–orbit shift and, unless the value is vertical, zero-point energy. A member may never have been made. Each ion has the lowest form that any start reached. Other isomers weren't searched for, and may lie lower. Thresholds of attachment aren't checked against measurements."], "members": [{"member": "e⁻ + NiF → Ni + F⁻", "note": "In r²SCAN-D4, NiF slid away from the electronic state that it started in. In r²SCAN-D4, Ni slid away from the electronic state that it started in.", "ωB97M-V": 1.15, "PBE0-D3(BJ)": 0.93, "r²SCAN-D4": 1.1, "B2GP-PLYP-D3(BJ)": 0.97, "CCSD(T)": 1.13}, {"member": "e⁻ + NiF2 → NiF + F⁻", "note": "In r²SCAN-D4, NiF slid away from the electronic state that it started in.", "ωB97M-V": 1.68, "PBE0-D3(BJ)": 1.87, "r²SCAN-D4": 2.08, "B2GP-PLYP-D3(BJ)": 1.34, "CCSD(T)": 1.88}, {"member": "e⁻ + NiF3 → NiF2 + F⁻", "note": "In B2GP-PLYP-D3(BJ), NiF3 slid away from the electronic state that it started in.", "ωB97M-V": -1.54, "PBE0-D3(BJ)": -1.28, "r²SCAN-D4": -0.78, "B2GP-PLYP-D3(BJ)": -1.76, "CCSD(T)": -1.59}], "agreement": {"margin": 0.05, "all methods": {"on_each_member's_sign": {"agree": 3, "disagree": 0}, "on_each_pair's_order": {"agree": 3, "disagree": 0}}, "PBE0-D3(BJ) against ωB97M-V": {"on_each_member's_sign": {"agree": 3, "disagree": 0}, "on_each_pair's_order": {"agree": 3, "disagree": 0}, "mean_difference": 0.0767, "mean_absolute_difference_as_percent_of_the_mean_size": 15.3, "mean_absolute_difference_in_changes_between_members_as_percent_of_their_mean_size": 14.9}, "r²SCAN-D4 against ωB97M-V": {"on_each_member's_sign": {"agree": 3, "disagree": 0}, "on_each_pair's_order": {"agree": 3, "disagree": 0}, "mean_difference": 0.37, "mean_absolute_difference_as_percent_of_the_mean_size": 27.7, "mean_absolute_difference_in_changes_between_members_as_percent_of_their_mean_size": 25.2}, "B2GP-PLYP-D3(BJ) against ωB97M-V": {"on_each_member's_sign": {"agree": 3, "disagree": 0}, "on_each_pair's_order": {"agree": 3, "disagree": 0}, "mean_difference": -0.247, "mean_absolute_difference_as_percent_of_the_mean_size": 16.9, "mean_absolute_difference_in_changes_between_members_as_percent_of_their_mean_size": 5.0}, "CCSD(T) against ωB97M-V": {"on_each_member's_sign": {"agree": 3, "disagree": 0}, "on_each_pair's_order": {"agree": 3, "disagree": 0}, "mean_difference": 0.0433, "mean_absolute_difference_as_percent_of_the_mean_size": 6.2, "mean_absolute_difference_in_changes_between_members_as_percent_of_their_mean_size": 7.8}}}, {"quantity": "the threshold at 0 K of dissociative ionisation, in eV", "methods_and_checks": ["A threshold is the least energy that an electron has to bring for the parts at rest, with no barrier or resonance calculated, and a negative one means that the step gives out energy. Single points in PySCF, in a triple-zeta basis with diffuse functions (quadruple zeta for CCSD(T)), on ωB97X-D3(BJ) structures, with a shared spin–orbit shift and, unless the value is vertical, zero-point energy. A member may never have been made. Each ion has the lowest form that any start reached. Other isomers weren't searched for, and may lie lower. The check that follows covers only the members that are marked as within it. On 16 measured thresholds of dissociative ionisation (of halomethanes, three hydrides and three carbonyls), ωB97M-V is off by a mean of 0.25 eV (2.1%), which passes the limit of 3% that was set beforehand, as do its trends."], "members": [{"member": "e⁻ + NiF → Ni⁺ + F + 2 e⁻", "note": "In r²SCAN-D4, NiF slid away from the electronic state that it started in.", "ωB97M-V": 11.99, "PBE0-D3(BJ)": 11.97, "r²SCAN-D4": 12.66, "B2GP-PLYP-D3(BJ)": 11.98, "CCSD(T)": 12.07}, {"member": "e⁻ + NiF2 → NiF⁺ + F + 2 e⁻", "ωB97M-V": 14.24, "PBE0-D3(BJ)": 14.19, "r²SCAN-D4": 14.52, "B2GP-PLYP-D3(BJ)": 14.29, "CCSD(T)": 14.45}, {"member": "e⁻ + NiF3 → NiF2⁺ + F + 2 e⁻", "note": "In B2GP-PLYP-D3(BJ), NiF3 slid away from the electronic state that it started in.", "ωB97M-V": 14.08, "PBE0-D3(BJ)": 13.91, "r²SCAN-D4": 14.18, "B2GP-PLYP-D3(BJ)": 13.93, "CCSD(T)": 14.04}], "agreement": {"margin": 0.05, "all methods": {"on_each_member's_sign": {"agree": 3, "disagree": 0}, "on_each_pair's_order": {"agree": 3, "disagree": 0}}, "PBE0-D3(BJ) against ωB97M-V": {"on_each_member's_sign": {"agree": 3, "disagree": 0}, "on_each_pair's_order": {"agree": 3, "disagree": 0}, "mean_difference": -0.08, "mean_absolute_difference_as_percent_of_the_mean_size": 0.6, "mean_absolute_difference_in_changes_between_members_as_percent_of_their_mean_size": 6.7}, "r²SCAN-D4 against ωB97M-V": {"on_each_member's_sign": {"agree": 3, "disagree": 0}, "on_each_pair's_order": {"agree": 3, "disagree": 0}, "mean_difference": 0.35, "mean_absolute_difference_as_percent_of_the_mean_size": 2.6, "mean_absolute_difference_in_changes_between_members_as_percent_of_their_mean_size": 25.3}, "B2GP-PLYP-D3(BJ) against ωB97M-V": {"on_each_member's_sign": {"agree": 3, "disagree": 0}, "on_each_pair's_order": {"agree": 3, "disagree": 0}, "mean_difference": -0.0367, "mean_absolute_difference_as_percent_of_the_mean_size": 0.5, "mean_absolute_difference_in_changes_between_members_as_percent_of_their_mean_size": 8.9}, "CCSD(T) against ωB97M-V": {"on_each_member's_sign": {"agree": 3, "disagree": 0}, "on_each_pair's_order": {"agree": 3, "disagree": 0}, "mean_difference": 0.0833, "mean_absolute_difference_as_percent_of_the_mean_size": 0.8, "mean_absolute_difference_in_changes_between_members_as_percent_of_their_mean_size": 11.1}}}, {"quantity": "the threshold at 0 K of dissociative attachment, with the electron on what remains, in eV", "methods_and_checks": ["A threshold is the least energy that an electron has to bring for the parts at rest, with no barrier or resonance calculated, and a negative one means that the step gives out energy. Single points in PySCF, in a triple-zeta basis with diffuse functions (quadruple zeta for CCSD(T)), on ωB97X-D3(BJ) structures, with a shared spin–orbit shift and, unless the value is vertical, zero-point energy. A member may never have been made. Each ion has the lowest form that any start reached. Other isomers weren't searched for, and may lie lower. Thresholds of attachment aren't checked against measurements."], "members": [{"member": "e⁻ + NiF → Ni⁻ + F", "note": "In r²SCAN-D4, NiF slid away from the electronic state that it started in.", "ωB97M-V": 3.43, "PBE0-D3(BJ)": 3.14, "r²SCAN-D4": 3.41, "B2GP-PLYP-D3(BJ)": 3.33, "CCSD(T)": 3.3}, {"member": "e⁻ + NiF2 → NiF⁻ + F", "note": "The methods disagree on the spin of NiF⁻: the singlet is lower in B2GP-PLYP-D3(BJ), by up to 0.20 eV. The relaxed NiF⁻ is taken as the triplet in every method. In ωB97M-V and CCSD(T), NiF⁻ slid away from the electronic state that it started in.", "ωB97M-V": 3.59, "PBE0-D3(BJ)": 3.57, "r²SCAN-D4": 3.73, "B2GP-PLYP-D3(BJ)": 3.73, "CCSD(T)": 3.82}, {"member": "e⁻ + NiF3 → NiF2⁻ + F", "note": "In B2GP-PLYP-D3(BJ), NiF3 slid away from the electronic state that it started in. In the reference determinant of B2GP-PLYP-D3(BJ), NiF2⁻ is a mixture of spins (⟨S²⟩ is 1.19, against 0.75 for a pure doublet), which makes B2GP-PLYP-D3(BJ) less sure.", "ωB97M-V": -0.42, "PBE0-D3(BJ)": -0.2, "r²SCAN-D4": 0.43, "B2GP-PLYP-D3(BJ)": -0.57, "CCSD(T)": -0.46}], "agreement": {"margin": 0.05, "all methods": {"on_each_member's_sign": {"agree": 2, "disagree": 1}, "on_each_pair's_order": {"agree": 3, "disagree": 0}}, "PBE0-D3(BJ) against ωB97M-V": {"on_each_member's_sign": {"agree": 3, "disagree": 0}, "on_each_pair's_order": {"agree": 3, "disagree": 0}, "mean_difference": -0.03, "mean_absolute_difference_as_percent_of_the_mean_size": 7.1, "mean_absolute_difference_in_changes_between_members_as_percent_of_their_mean_size": 12.7}, "r²SCAN-D4 against ωB97M-V": {"on_each_member's_sign": {"agree": 2, "disagree": 1}, "on_each_pair's_order": {"agree": 3, "disagree": 0}, "mean_difference": 0.323, "mean_absolute_difference_as_percent_of_the_mean_size": 13.6, "mean_absolute_difference_in_changes_between_members_as_percent_of_their_mean_size": 21.7}, "B2GP-PLYP-D3(BJ) against ωB97M-V": {"on_each_member's_sign": {"agree": 3, "disagree": 0}, "on_each_pair's_order": {"agree": 3, "disagree": 0}, "mean_difference": -0.0367, "mean_absolute_difference_as_percent_of_the_mean_size": 5.2, "mean_absolute_difference_in_changes_between_members_as_percent_of_their_mean_size": 7.2}, "CCSD(T) against ωB97M-V": {"on_each_member's_sign": {"agree": 3, "disagree": 0}, "on_each_pair's_order": {"agree": 3, "disagree": 0}, "mean_difference": 0.02, "mean_absolute_difference_as_percent_of_the_mean_size": 5.4, "mean_absolute_difference_in_changes_between_members_as_percent_of_their_mean_size": 9.0}}}]}